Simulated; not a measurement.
{"formula": "NiAgSb2", "space_group": "P-3m1", "property": "Mössbauer parameters", "of": {"nucleus": "121Sb"}, "method": {"name": "r²SCAN", "program": "our DFT code", "known_error": "In our tests its isomer shifts missed 16 measured ones by 0.5 mm/s on average, and its quadrupole couplings missed 83 measured ones of various elements, three of them Sb's, by 10% in the median."}, "notes": ["The parameters are for atoms at rest. Velocities are for the γ ray of 37.13 keV. The coupling is eQVzz, for the ground level's tabulated quadrupole moment Q of −543 mb (Stone, IAEA, INDC(NDS)-0833, 2021).", "The isomer shift is against InSb, from the density at the nucleus by a straight line that is fitted to the measured shifts of 16 sites. In our tests that line put InSb itself at +0.47 mm/s, and not at zero. How well it ranks similar crystals hasn't been tested.", "Spin–orbit coupling is left out, which can move the gradients at and beside Sb. In our tests it moved some heavy elements' by next to nothing, and Bi's in Bi₂Se₃ by over half."], "values": {"sites": {"Sb": {"isomer_shift_mm_per_s": -0.93, "quadrupole_coupling_mm_per_s": -2.6, "Vzz_1e21_V_per_m2": 5.92, "asymmetry": 0, "Vzz_axis": "along c"}}}, "structure": {"cell": {"a": 4.131, "c": 5.569}, "sites": [["Ni", "1a", 0, 0, 0], ["Ag", "1b", 0, 0, 0.5], ["Sb", "2d", "1/3", "2/3", 0.195]], "relaxed_in": "r²SCAN", "starting_structure": "a calculated one, made by putting other elements into a structure from the Materials Project or the Crystallography Open Database and relaxing it with the learned potential PET-OMat"}, "ground_state": {"method": "r²SCAN", "program": "our DFT code", "energy_above_hull_meV_per_atom": 42, "magnetic_order": "none"}, "repeats": [{"of": "a Mössbauer calculation", "report": ["Mössbauer parameters of ¹²¹Sb, by VASP in r²SCAN, for the crystal at rest and without moments. Every atom is held where it was in our DFT code's calculation of the quadrupole splitting.", "Sb: quadrupole coupling eQVzz −2.47 mm/s, from Vzz = +5.64 along c and η = 0.", "Vzz is in 10²¹ V/m², and the coupling is for Q = −543 mb.", "Spin–orbit coupling is left out, which can move the gradients at and beside Sb.", "By ABINIT in r²SCAN, with every atom held where it was in our DFT code's calculation, the isomer shift of ¹²¹Sb is −0.86 mm/s at Sb. ABINIT freezes the core electrons, so it has a straight-line calibration of its own, which misses 16 measured sites by 0.62 mm/s on average.", "ABINIT's shift is for our DFT code's structure, and comes from a line of its own, fitted to nearly the same measured crystals. The number of sites follows from the structure, which the repeat holds, so it isn't checked."]}], "notes_on_the_results": {"notes": ["By Löwdin's projections, Sb's valence shell holds 1.78 s and 3.52 p electrons, of which the p orbital along the axis of Vzz holds 1.14 electrons, and the two across it 1.19 each on average. These counts move charge from anions to cations, so they compare only between sites with like neighbours, and to about 0.03 electron. In our tests an imbalance of under 0.2 electron followed the gradient poorly. In a few test crystals an s electron was worth about −19 mm/s of shift, and a p electron +1."]}, "run_times": {"this_property": ["Our DFT code, r²SCAN single point with electric field gradients, 2 runs (4 atoms): 11 s (6,000 k-points) and 23 s (13,122 k-points) on 16 vCPUs (AMD EPYC).", "Our DFT code, r²SCAN single point (4 atoms, 3,072 k-points): 27 s on 4 vCPUs (AMD EPYC).", "Together these used 11 vCPU-minutes."]}}